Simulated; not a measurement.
{"material": "amorphous HfO₂ on monolayer MoSe₂", "family": "amorphous insulators on monolayer channels", "design": {"channel": "MoSe2", "host": "Hf", "guest": null, "share": 0.3, "nitrogen": 0}, "what": "band alignment of amorphous HfO₂ and monolayer MoSe₂, as the mean of 16 stacks", "method": "A stack is periodic, with one perfect trigonal prismatic sheet of 12 formula units between the two faces of a film of the insulator. The film was melted and quenched alone by the learned potential PET-MAD, with every mass set to 25 u, and four hydrogens on each face, which extra anions balance (two H₂O in an oxide). Restraints kept it within 21 Å, the anions apart, and each hydrogen on an anion near its face. That potential, with D3's dispersion, laid the sheet on the film and set the stack's height. Then r²SCAN+rVV10 relaxed its atoms for up to about eight steps at Γ, and r²SCAN at one other k-point lined up the sheet and the film's middle by the potentials at their atoms. The insulator's edges are medians over 6 cells of the glass alone, which PET-MAD quenched and r²SCAN relaxed. They are from PBE0 with 1/ε∞ of exact exchange, in one snapshot of PET-MAD's zero-point and 300 K vibrations. The sheet is cut from the 2H crystal, as r²SCAN+rVV10 relaxes that. Its edges are the free sheet's in HSE06, each moved as spin–orbit coupling moves r²SCAN's. The code is our DFT code, but for the crystal, the spin–orbit shifts and the glass's ε∞, which are VASP's. The optical permittivity is from r²SCAN in VASP.", "check_against_measurements": {"summary": "This method failed its check, against 20 barriers for holes by photoemission on MoS₂ and WS₂ of one or more layers. A change of insulator was 1.31 eV off (root mean square), where 0.5 was allowed and predicting no change gives 1.28. The values were 1.0 eV off, and the worst, one each of TiO₂ and ZnO, 2.5 eV. Three changes of channel on silica were 0.95 eV off, against 0.57. Six conduction edges by internal photoemission were from 0.4 eV too low to 1.4 eV too high. These figures are from before hydrogen was tethered to the anions in the melt. The channel's gap, which the barrier for electrons subtracts, is unchecked, as are the density, the permittivity and the bonds.", "properties": {}}, "caveats": ["The barriers rest on the dipoles of the film's faces, which the potential and the assumed amount of hydrogen set, and the standard errors leave that out. The potential feels no long-range field, and nothing keeps a film unpolarised. So a stack's barriers are for the film's middle, between faces whose own can differ by 2 eV. An insulator that is grown on a sheet may meet it quite differently, and its screening of the sheet's gap isn't included.", "A stack has a gap if r²SCAN gives it over 0.3 eV at its one k-point. The others are averaged in, and the mean is unsound if they are the majority.", "By our own rule, a cell is partly crystallised if its cations' strongest Bragg peak is over half a perfect crystal's. Glassy ones have 0.15 to 0.4 of it, and some lie between.", "The hybrid's gaps of these glasses can miss those of real films by about 2 eV either way. Silica's is 9.9 eV against a measured 8.9 (Afanas'ev and Stesmans, 2000).", "The quick quench leaves defects in some films, such as molecules of water, or silicon with under four anions."], "percent_of_stacks_with_a_gap": 100.0, "channel_gap_ev": 1.799, "values": {"electron_barrier_ev": 1.911, "hole_barrier_ev": 2.522, "insulator_gap_ev": 6.232, "density_g_cm3": 8.912, "optical_permittivity": 4.128}, "standard_errors_of_sampling": {"electron_barrier_ev": 0.08, "hole_barrier_ev": 0.105, "insulator_gap_ev": 0.142, "density_g_cm3": 0.178, "optical_permittivity": 0.071}, "standard_deviation_between_stacks_ev": 0.221, "with_the_glass_edges_from": {"r2scan": {"electron_barrier_ev": 1.256, "hole_barrier_ev": 1.597}, "hse06": {"electron_barrier_ev": 1.661, "hole_barrier_ev": 2.301}, "dielectric_dependent_pbe0_at_rest": {"electron_barrier_ev": 2.016, "hole_barrier_ev": 2.611}}, "partly_crystallised_but_counted_with_the_rest": {"stacks": "0 of 16", "cells_of_the_glass": "0 of 6"}, "estimate_for_four_sheets": {"how": "No such stack was calculated. Four free sheets' edges are placed by the potentials at their outermost sheet's atoms, in the monolayer's line-up. They are from a 6×6 k-mesh, which can widen the gap by about 0.1 eV.", "electron_barrier_ev": 1.95, "hole_barrier_ev": 2.743, "channel_gap_ev": 1.539}, "definitions": "The barrier for holes is the channel's valence edge less the insulator's, and that for electrons is the insulator's conduction edge less the channel's. By our own rule, the glass's valence edge passes over one filled level for every 20 anions, which in oxides usually puts it 0.2 to 0.7 eV under the highest, and with nitrogen can put it further. Its conduction edge passes over up to as many empty levels that are spread over fewer than ten atoms.", "run_times": ["r²SCAN and HSE06 on the channel in our DFT code, 2 runs (3 to 12 atoms): 10 to 58 s each on 16 vCPUs (AMD EPYC).", "melt, quench and vibrations of the glass with PET-MAD, 6 runs (99 atoms): 858 to 1,550 s each on 4 vCPUs (AMD EPYC, Intel Xeon).", "r²SCAN relaxation of the glass in our DFT code, 6 runs (99 atoms): 121 to 575 s each on 16 vCPUs (AMD EPYC, Intel Xeon).", "levels of the glass in our DFT code, once with HSE06 and twice with dielectric-dependent PBE0, 6 runs (99 atoms): 457 to 883 s each on 16 vCPUs (AMD EPYC, Intel Xeon).", "melt and quench of the film with PET-MAD, 16 runs (129 atoms): 1,407 to 2,046 s each on 4 vCPUs (AMD EPYC, Intel Xeon).", "relaxation of the sheet on the film with PET-MAD and D3, 16 runs (165 atoms): 597 to 823 s each on 4 vCPUs (AMD EPYC).", "r²SCAN+rVV10 relaxation of the stack in our DFT code, 16 runs (165 atoms): 107 to 408 s each on 16 vCPUs (AMD EPYC, Intel Xeon)."]}